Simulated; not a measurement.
{"formula": "NbRh5", "space_group": "Cmmm", "property": "optical response and colour of a metal", "method": {"name": "r²SCAN", "program": "dft", "known_error": "In our tests on 21 metals, its reflectance near 633 nm missed the measured one by 4 percentage points in the median, but by 19 to 28 in copper, TiN and AuAl₂, and in an earlier test by 38 in VN."}, "notes": ["The spectrum is that of independent particles, without local fields or spin–orbit coupling. The free electrons' damping isn't calculated, but taken as 0.1 eV. The transitions between bands are smeared by 0.1 eV, and their lifetimes, which would smooth peaks and dips, are left out.", "A reflectance is a flat surface's at normal incidence, and the colour is that of its mirror reflection in daylight. They and ε are means over polarisations. The film is free-standing and has that mean ε, and the sunlight is AM1.5G. The sphere is far smaller than the wavelength, and a value for a range is a mean over photon energy. The dip is the lowest clear local minimum from 390 to 750 nm, and its place is only rough.", "The lowest plasmon is taken as the first energy at which ε₁ rises through zero with an ε₂ under 2, or under 5 if that zero is sharp. The strongest peak of energy loss can lie far higher. Over 8 eV ε₁ often grazes zero, so the plasmon can be many eV wide, and another zero could have counted. Its energy hasn't been tested against measurement."], "structure": {"cell": {"a": 3.849, "b": 11.506, "c": 3.863}, "sites": [["Nb", "2a", 0, 0, 0], ["Rh", "2c", 0.5, 0, 0.5], ["Rh", "4i", 0, 0.3373, 0], ["Rh", "4j", 0, 0.1683, 0.5]], "relaxed_in": "r²SCAN", "starting_structure": "a calculated one from the Alexandria database"}, "values": {"unscreened_plasma_energy_of_free_electrons_eV": 5.3, "least_unscreened_plasma_energy_over_polarisations_eV": 4.5, "polarisation_of_plasmon_and_onset": "along c", "lowest_plasmon_eV": 9.72, "interband_onset_eV": null, "reflectance_percent": {"450 nm": 68, "550 nm": 68, "633 nm": 70, "650 nm": 70}, "permittivity_at_633_nm": {"ε1": -13, "ε2": 39}, "dip_in_reflectance": {"wavelength_nm": 510, "reflectance_percent": 66}, "interband_ε2": {"0.5 eV": 150, "0.75 eV": 110, "1 eV": 72, "1.25 eV": 58, "1.5 eV": 51, "2 eV": 38, "3 eV": 27, "5 eV": 6.7}, "plasmonic_quality_−ε1/ε2_at_633_nm": 0.34, "colour_CIELAB": {"L*": 86, "a*": 2, "b*": 0, "C*": 2}, "sunlight_absorbed_by_an_opaque_piece_percent": 28, "daylight_through_a_10_nm_film_percent": 10, "width_of_hyperbolic_range_eV": 0.0, "absorption_of_a_small_sphere_in_water_um2_per_um3": {"400 to 700 nm": 7.5, "700 to 1350 nm": 2.5}, "mean_interband_ε2_from_800_to_2500_nm": 83}, "ground_state": {"method": "r²SCAN", "program": "dft", "energy_above_hull_meV_per_atom": 12, "magnetic_order": "none"}, "notes_on_the_results": {"notes": ["The free electrons' plasma energy is 5.30 eV (5.4 along a, 4.5 along b and 5.9 along c). The plasmon is given for light polarised along c, where the crystal conducts best. With the transitions between bands, the lowest plasmon lies at 9.72 eV, where that polarisation's ε₁ rises through zero and ε₂, with the free electrons' part, is 1.1.", "For light polarised along c, the ε₂ of the transitions between bands is already over 1 at 0.3 eV, the lowest energy that is looked at, so no onset is given. A clear window, in which it stays under 1 just above the plasmon, is looked for only where the plasmon lies under 5 eV.", "At 633 nm, depending on the polarisation, it reflects 69% along a, 71% along b and 70% along c, a contrast of 2 points.", "The absorption of a small sphere of it in water has no strong, clear peak between 0.5 and 5 eV, but rises to 50 μm² per μm³ by 5 eV. The sphere's plasmon needs ε₁ near −3.5 and a small ε₂."]}, "run_times": {"this_property": ["r²SCAN single point with independent-particle optics (6 atoms, 672 k-points, 57 empty bands): 20 min on 4 vCPUs (AMD EPYC)."]}}